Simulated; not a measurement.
{"series": "on bare anatase TiO₂(101): MCl₄ dissociates at its bond to Cl", "what_changes": "the central atom M", "about": "These values are gathered from the members' own records, and the series may have further members that aren't given here. A pair of members is compared in the methods that have both. The methods disagree on it if two put it in opposite orders, each by more than any stated margin, and it's otherwise too close to tell if one is within that margin. Signs are counted likewise. A percentage is null where the mean size is within the margin. Agreement between methods doesn't show that they're right.", "quantities": [{"quantity": "the barrier from the lowest earlier minimum on the surface to the saddle, in eV", "methods_and_checks": ["Plane-wave PAW DFT on slabs in VASP 6.6.1, with no zero-point terms. A learned potential proposed the structures, r²SCAN+rVV10 converged them, and any other method is a single point on those. This sort of step missed our check against measurements. Against 2 measured activation energies of water's and methanol's sticking on Si(001), with zero-point terms added, r²SCAN+rVV10 was off by 0.45 eV on average (123% of their mean size), and too low in each. On the same structures the error was 0.27 eV (74%) in HSE06-D3(BJ), 0.33 eV (92%) in rev-vdW-DF2, 0.15 eV (40%) in RPBE. An apparent activation energy of sticking is only a rough measure of the saddle's energy from the gas. No precursor was checked. These checks, and any counts of repeated searches, are from calculations in our DFT code, another code. On our DFT code's structures for 81 cases, VASP's barriers and energies differed from that code's by a mean 0.016 eV in r²SCAN+rVV10 (1.4% of their mean size), by 0.009 eV or less in HSE06-D3(BJ) and RPBE (under 1%), and by 0.031 eV in rev-vdW-DF2 (3%). In the 38 quickest of 64 cases that were repeated whole, r²SCAN+rVV10's values differed by a median 0.013 eV (1%). But three of those searches ended with another path or site, and had values up to fourfold, or 1.5 eV, apart. RPBE has no dispersion term, so can put a state that dispersion binds, as it does a large adsorbed molecule, far too high. The methods' agreement is therefore also counted without it."], "members": [{"member": "Si", "note": "Its own record lists a doubt.", "r²SCAN+rVV10": 0.29, "HSE06-D3(BJ)": 0.25, "rev-vdW-DF2": 0.26, "RPBE": 0.45}, {"member": "Ti", "r²SCAN+rVV10": 0.33, "HSE06-D3(BJ)": 0.33, "rev-vdW-DF2": 0.23, "RPBE": 0.17}, {"member": "Zr", "note": "Its own record lists a doubt.", "r²SCAN+rVV10": 0.99, "HSE06-D3(BJ)": 1.01, "rev-vdW-DF2": 0.86, "RPBE": 0.36}], "agreement": {"margin": 0.03, "all methods but RPBE": {"on_each_member's_sign": {"agree": 3, "disagree": 0}, "on_each_pair's_order": {"agree": 2, "disagree": 0, "too_close_to_tell": 1}}, "all methods": {"on_each_member's_sign": {"agree": 3, "disagree": 0}, "on_each_pair's_order": {"agree": 1, "disagree": 2}}, "HSE06-D3(BJ) against r²SCAN+rVV10": {"on_each_member's_sign": {"agree": 3, "disagree": 0}, "on_each_pair's_order": {"agree": 3, "disagree": 0}, "mean_difference": -0.00667, "mean_absolute_difference_as_percent_of_the_mean_size": 3.7, "mean_absolute_difference_in_changes_between_members_as_percent_of_their_mean_size": 8.6}, "rev-vdW-DF2 against r²SCAN+rVV10": {"on_each_member's_sign": {"agree": 3, "disagree": 0}, "on_each_pair's_order": {"agree": 2, "disagree": 0, "too_close_to_tell": 1}, "mean_difference": -0.0867, "mean_absolute_difference_as_percent_of_the_mean_size": 16.1, "mean_absolute_difference_in_changes_between_members_as_percent_of_their_mean_size": 14.3}, "RPBE against r²SCAN+rVV10": {"on_each_member's_sign": {"agree": 3, "disagree": 0}, "on_each_pair's_order": {"agree": 1, "disagree": 2}, "mean_difference": -0.21, "mean_absolute_difference_as_percent_of_the_mean_size": 59.0, "mean_absolute_difference_in_changes_between_members_as_percent_of_their_mean_size": 112.9}}}, {"quantity": "the largest rise on the whole way from the reactants to the products, any desorption included, in eV", "methods_and_checks": ["Plane-wave PAW DFT on slabs in VASP 6.6.1, with no zero-point terms. A learned potential proposed the structures, r²SCAN+rVV10 converged them, and any other method is a single point on those. This sort of step missed our check against measurements. Against 2 measured activation energies of water's and methanol's sticking on Si(001), with zero-point terms added, r²SCAN+rVV10 was off by 0.45 eV on average (123% of their mean size), and too low in each. On the same structures the error was 0.27 eV (74%) in HSE06-D3(BJ), 0.33 eV (92%) in rev-vdW-DF2, 0.15 eV (40%) in RPBE. An apparent activation energy of sticking is only a rough measure of the saddle's energy from the gas. No precursor was checked. These checks, and any counts of repeated searches, are from calculations in our DFT code, another code. On our DFT code's structures for 81 cases, VASP's barriers and energies differed from that code's by a mean 0.016 eV in r²SCAN+rVV10 (1.4% of their mean size), by 0.009 eV or less in HSE06-D3(BJ) and RPBE (under 1%), and by 0.031 eV in rev-vdW-DF2 (3%). In the 38 quickest of 64 cases that were repeated whole, r²SCAN+rVV10's values differed by a median 0.013 eV (1%). But three of those searches ended with another path or site, and had values up to fourfold, or 1.5 eV, apart. RPBE has no dispersion term, so can put a state that dispersion binds, as it does a large adsorbed molecule, far too high. The methods' agreement is therefore also counted without it."], "members": [{"member": "Si", "note": "Its own record lists a doubt.", "r²SCAN+rVV10": 0.29, "HSE06-D3(BJ)": 0.25, "rev-vdW-DF2": 0.26, "RPBE": 0.82}, {"member": "Ti", "r²SCAN+rVV10": 0.33, "HSE06-D3(BJ)": 0.33, "rev-vdW-DF2": 0.23, "RPBE": 0.56}, {"member": "Zr", "note": "Its own record lists a doubt.", "r²SCAN+rVV10": 0.99, "HSE06-D3(BJ)": 1.01, "rev-vdW-DF2": 0.86, "RPBE": 0.36}], "agreement": {"margin": 0.03, "all methods but RPBE": {"on_each_member's_sign": {"agree": 3, "disagree": 0}, "on_each_pair's_order": {"agree": 2, "disagree": 0, "too_close_to_tell": 1}}, "all methods": {"on_each_member's_sign": {"agree": 3, "disagree": 0}, "on_each_pair's_order": {"agree": 0, "disagree": 3}}, "HSE06-D3(BJ) against r²SCAN+rVV10": {"on_each_member's_sign": {"agree": 3, "disagree": 0}, "on_each_pair's_order": {"agree": 3, "disagree": 0}, "mean_difference": -0.00667, "mean_absolute_difference_as_percent_of_the_mean_size": 3.7, "mean_absolute_difference_in_changes_between_members_as_percent_of_their_mean_size": 8.6}, "rev-vdW-DF2 against r²SCAN+rVV10": {"on_each_member's_sign": {"agree": 3, "disagree": 0}, "on_each_pair's_order": {"agree": 2, "disagree": 0, "too_close_to_tell": 1}, "mean_difference": -0.0867, "mean_absolute_difference_as_percent_of_the_mean_size": 16.1, "mean_absolute_difference_in_changes_between_members_as_percent_of_their_mean_size": 14.3}, "RPBE against r²SCAN+rVV10": {"on_each_member's_sign": {"agree": 3, "disagree": 0}, "on_each_pair's_order": {"agree": 0, "disagree": 3}, "mean_difference": 0.0433, "mean_absolute_difference_as_percent_of_the_mean_size": 86.3, "mean_absolute_difference_in_changes_between_members_as_percent_of_their_mean_size": 165.7}}}, {"quantity": "the saddle's energy from the gas, in eV", "methods_and_checks": ["Plane-wave PAW DFT on slabs in VASP 6.6.1, with no zero-point terms. A learned potential proposed the structures, r²SCAN+rVV10 converged them, and any other method is a single point on those. This sort of step missed our check against measurements. Against 2 measured activation energies of water's and methanol's sticking on Si(001), with zero-point terms added, r²SCAN+rVV10 was off by 0.45 eV on average (123% of their mean size), and too low in each. On the same structures the error was 0.27 eV (74%) in HSE06-D3(BJ), 0.33 eV (92%) in rev-vdW-DF2, 0.15 eV (40%) in RPBE. An apparent activation energy of sticking is only a rough measure of the saddle's energy from the gas. No precursor was checked. These checks, and any counts of repeated searches, are from calculations in our DFT code, another code. On our DFT code's structures for 81 cases, VASP's barriers and energies differed from that code's by a mean 0.016 eV in r²SCAN+rVV10 (1.4% of their mean size), by 0.009 eV or less in HSE06-D3(BJ) and RPBE (under 1%), and by 0.031 eV in rev-vdW-DF2 (3%). In the 38 quickest of 64 cases that were repeated whole, r²SCAN+rVV10's values differed by a median 0.013 eV (1%). But three of those searches ended with another path or site, and had values up to fourfold, or 1.5 eV, apart. RPBE has no dispersion term, so can put a state that dispersion binds, as it does a large adsorbed molecule, far too high. The methods' agreement is therefore also counted without it."], "members": [{"member": "Si", "note": "Its own record lists a doubt.", "r²SCAN+rVV10": -0.38, "HSE06-D3(BJ)": -0.58, "rev-vdW-DF2": -0.29, "RPBE": 0.82}, {"member": "Ti", "r²SCAN+rVV10": -1.45, "HSE06-D3(BJ)": -1.7, "rev-vdW-DF2": -1.14, "RPBE": 0.28}, {"member": "Zr", "note": "Its own record lists a doubt.", "r²SCAN+rVV10": -1.68, "HSE06-D3(BJ)": -1.91, "rev-vdW-DF2": -1.36, "RPBE": 0.14}], "agreement": {"margin": 0.03, "all methods but RPBE": {"on_each_member's_sign": {"agree": 3, "disagree": 0}, "on_each_pair's_order": {"agree": 3, "disagree": 0}}, "all methods": {"on_each_member's_sign": {"agree": 0, "disagree": 3}, "on_each_pair's_order": {"agree": 3, "disagree": 0}}, "HSE06-D3(BJ) against r²SCAN+rVV10": {"on_each_member's_sign": {"agree": 3, "disagree": 0}, "on_each_pair's_order": {"agree": 3, "disagree": 0}, "mean_difference": -0.227, "mean_absolute_difference_as_percent_of_the_mean_size": 19.4, "mean_absolute_difference_in_changes_between_members_as_percent_of_their_mean_size": 3.8}, "rev-vdW-DF2 against r²SCAN+rVV10": {"on_each_member's_sign": {"agree": 3, "disagree": 0}, "on_each_pair's_order": {"agree": 3, "disagree": 0}, "mean_difference": 0.24, "mean_absolute_difference_as_percent_of_the_mean_size": 20.5, "mean_absolute_difference_in_changes_between_members_as_percent_of_their_mean_size": 17.7}, "RPBE against r²SCAN+rVV10": {"on_each_member's_sign": {"agree": 0, "disagree": 3}, "on_each_pair's_order": {"agree": 3, "disagree": 0}, "mean_difference": 1.58, "mean_absolute_difference_as_percent_of_the_mean_size": 135.3, "mean_absolute_difference_in_changes_between_members_as_percent_of_their_mean_size": 47.7}}}, {"quantity": "the adsorption energy, in eV", "methods_and_checks": ["Plane-wave PAW DFT on slabs in VASP 6.6.1, with no zero-point terms. A learned potential proposed the structures, r²SCAN+rVV10 converged them, and any other method is a single point on those. This sort of step missed our check against measurements. Against 2 measured activation energies of water's and methanol's sticking on Si(001), with zero-point terms added, r²SCAN+rVV10 was off by 0.45 eV on average (123% of their mean size), and too low in each. On the same structures the error was 0.27 eV (74%) in HSE06-D3(BJ), 0.33 eV (92%) in rev-vdW-DF2, 0.15 eV (40%) in RPBE. An apparent activation energy of sticking is only a rough measure of the saddle's energy from the gas. No precursor was checked. These checks, and any counts of repeated searches, are from calculations in our DFT code, another code. On our DFT code's structures for 81 cases, VASP's barriers and energies differed from that code's by a mean 0.016 eV in r²SCAN+rVV10 (1.4% of their mean size), by 0.009 eV or less in HSE06-D3(BJ) and RPBE (under 1%), and by 0.031 eV in rev-vdW-DF2 (3%). In the 38 quickest of 64 cases that were repeated whole, r²SCAN+rVV10's values differed by a median 0.013 eV (1%). But three of those searches ended with another path or site, and had values up to fourfold, or 1.5 eV, apart. RPBE has no dispersion term, so can put a state that dispersion binds, as it does a large adsorbed molecule, far too high. The methods' agreement is therefore also counted without it."], "members": [{"member": "Si", "note": "Its own record lists a doubt.", "r²SCAN+rVV10": -0.67, "HSE06-D3(BJ)": -0.83, "rev-vdW-DF2": -0.55, "RPBE": 0.37}, {"member": "Ti", "r²SCAN+rVV10": -1.78, "HSE06-D3(BJ)": -2.03, "rev-vdW-DF2": -1.37, "RPBE": 0.56}, {"member": "Zr", "note": "Its own record lists a doubt.", "r²SCAN+rVV10": -2.67, "HSE06-D3(BJ)": -2.93, "rev-vdW-DF2": -2.22, "RPBE": -0.22}], "agreement": {"margin": 0.03, "all methods but RPBE": {"on_each_member's_sign": {"agree": 3, "disagree": 0}, "on_each_pair's_order": {"agree": 3, "disagree": 0}}, "all methods": {"on_each_member's_sign": {"agree": 1, "disagree": 2}, "on_each_pair's_order": {"agree": 2, "disagree": 1}}, "HSE06-D3(BJ) against r²SCAN+rVV10": {"on_each_member's_sign": {"agree": 3, "disagree": 0}, "on_each_pair's_order": {"agree": 3, "disagree": 0}, "mean_difference": -0.223, "mean_absolute_difference_as_percent_of_the_mean_size": 13.1, "mean_absolute_difference_in_changes_between_members_as_percent_of_their_mean_size": 5.0}, "rev-vdW-DF2 against r²SCAN+rVV10": {"on_each_member's_sign": {"agree": 3, "disagree": 0}, "on_each_pair's_order": {"agree": 3, "disagree": 0}, "mean_difference": 0.327, "mean_absolute_difference_as_percent_of_the_mean_size": 19.1, "mean_absolute_difference_in_changes_between_members_as_percent_of_their_mean_size": 16.5}, "RPBE against r²SCAN+rVV10": {"on_each_member's_sign": {"agree": 1, "disagree": 2}, "on_each_pair's_order": {"agree": 2, "disagree": 1}, "mean_difference": 1.94, "mean_absolute_difference_as_percent_of_the_mean_size": 113.9, "mean_absolute_difference_in_changes_between_members_as_percent_of_their_mean_size": 70.5}}}, {"quantity": "the reaction energy, in eV", "methods_and_checks": ["Plane-wave PAW DFT on slabs in VASP 6.6.1, with no zero-point terms. A learned potential proposed the structures, r²SCAN+rVV10 converged them, and any other method is a single point on those. This sort of step missed our check against measurements. Against 2 measured activation energies of water's and methanol's sticking on Si(001), with zero-point terms added, r²SCAN+rVV10 was off by 0.45 eV on average (123% of their mean size), and too low in each. On the same structures the error was 0.27 eV (74%) in HSE06-D3(BJ), 0.33 eV (92%) in rev-vdW-DF2, 0.15 eV (40%) in RPBE. An apparent activation energy of sticking is only a rough measure of the saddle's energy from the gas. No precursor was checked. These checks, and any counts of repeated searches, are from calculations in our DFT code, another code. On our DFT code's structures for 81 cases, VASP's barriers and energies differed from that code's by a mean 0.016 eV in r²SCAN+rVV10 (1.4% of their mean size), by 0.009 eV or less in HSE06-D3(BJ) and RPBE (under 1%), and by 0.031 eV in rev-vdW-DF2 (3%). In the 38 quickest of 64 cases that were repeated whole, r²SCAN+rVV10's values differed by a median 0.013 eV (1%). But three of those searches ended with another path or site, and had values up to fourfold, or 1.5 eV, apart. RPBE has no dispersion term, so can put a state that dispersion binds, as it does a large adsorbed molecule, far too high. The methods' agreement is therefore also counted without it."], "members": [{"member": "Si", "note": "Its own record lists a doubt.", "r²SCAN+rVV10": -1.63, "HSE06-D3(BJ)": -1.78, "rev-vdW-DF2": -1.35, "RPBE": 0.11}, {"member": "Ti", "r²SCAN+rVV10": -1.7, "HSE06-D3(BJ)": -1.93, "rev-vdW-DF2": -1.39, "RPBE": 0.12}, {"member": "Zr", "note": "Its own record lists a doubt. In RPBE another of its products lies lower.", "r²SCAN+rVV10": -2.15, "HSE06-D3(BJ)": -2.39, "rev-vdW-DF2": -1.75, "RPBE": 0.09}], "agreement": {"margin": 0.03, "all methods but RPBE": {"on_each_member's_sign": {"agree": 3, "disagree": 0}, "on_each_pair's_order": {"agree": 3, "disagree": 0}}, "all methods": {"on_each_member's_sign": {"agree": 0, "disagree": 3}, "on_each_pair's_order": {"agree": 0, "disagree": 0, "too_close_to_tell": 3}}, "HSE06-D3(BJ) against r²SCAN+rVV10": {"on_each_member's_sign": {"agree": 3, "disagree": 0}, "on_each_pair's_order": {"agree": 3, "disagree": 0}, "mean_difference": -0.207, "mean_absolute_difference_as_percent_of_the_mean_size": 11.3, "mean_absolute_difference_in_changes_between_members_as_percent_of_their_mean_size": 17.3}, "rev-vdW-DF2 against r²SCAN+rVV10": {"on_each_member's_sign": {"agree": 3, "disagree": 0}, "on_each_pair's_order": {"agree": 3, "disagree": 0}, "mean_difference": 0.33, "mean_absolute_difference_as_percent_of_the_mean_size": 18.1, "mean_absolute_difference_in_changes_between_members_as_percent_of_their_mean_size": 23.1}, "RPBE against r²SCAN+rVV10": {"on_each_member's_sign": {"agree": 0, "disagree": 3}, "on_each_pair's_order": {"agree": 0, "disagree": 0, "too_close_to_tell": 3}, "mean_difference": 1.93, "mean_absolute_difference_as_percent_of_the_mean_size": 105.8, "mean_absolute_difference_in_changes_between_members_as_percent_of_their_mean_size": 96.2}}}]}